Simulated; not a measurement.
{"title": "the first reaction of Cl₂ near the Si–Ge back bond of (*Ge)SiCl₃, on Si(100)-(2×1), with one Cl on each dimer atom (after 2 Cl₂)", "sort": "an etchant's first reaction at a bond", "process": "chemical etching, by neutral molecules or atoms in a vacuum, with no ions, light or solvent", "equation": "the surface + Cl₂(g) → Cl (near the surface, with no covalent bond to it) + Cl (on a further Si43), with none of the surface's bonds parted", "notation": "A star marks an atom that is bound to the rest of the solid, a dot a dangling bond, and (g) one molecule or atom in the gas.", "surface": "Si(100)-(2×1), with one Cl on each dimer atom. Ge took the place of two of the Si atoms that bind the reacting atom to the solid. The surface had already been through (*Ge)₂(*SiCl)SiCl + Cl₂(g) → (*Ge)₂SiCl₂ + *SiCl₂. Then came (*Ge)₂SiCl₂ + Cl₂(g) → (*Ge)SiCl₃ + *GeCl. Each earlier step gave the lowest such product that a search found, whatever its barrier.", "molecules": ["Cl₂, chlorine"], "method": {"slab": "The slab was cut from the bulk crystal, with 7 atomic layers and an H-capped back. The lowest 2 layers and their H are held. For this record DFT relaxed all but the 32 held atoms of the slab's 84 (Ge₂Si₅₄H₁₆Cl₁₂), in a periodic cell of 10.87 by 10.87 Å at 90° (1.18 nm²) that is 30 Å high.", "dft": "Plane-wave PAW DFT, with a cutoff of 510 eV (around which the plane waves fade out), a 2×2 mesh of k-points shifted from Γ by 0.5 and 0.5 of a step, Gaussian smearing of 0.01 eV and a dipole correction. Each gas is one molecule in a box, at the same cutoff. Structures were converged on r²SCAN+rVV10's own forces, to 0.03 eV/Å unless a doubt says otherwise, by our optimiser, in which a learned potential only chooses the next point. Each energy is then a single point with a search for lower electronic states, magnetic ones included. The values in HSE06-D3(BJ), rev-vdW-DF2 and RPBE are such single points on r²SCAN+rVV10's structures, and not those methods' own minima or saddles. RPBE has no dispersion term, so can put a state that dispersion binds, as it does a large adsorbed molecule, far too high.", "search": "Paths were searched with the potential PET-MAD (PET-MAD-S 1.6, learned from r²SCAN without spin), with D3(BJ) added. From 3 choices of reacting atoms it relaxed 95 poses with the bonds half made, tried to climb from 17 of them to saddles, and drove the bonds from 26 other starts, and found 7 paths, repeats included. The choices were of these sorts: end on; side on. 2 of the lowest paths were then tried in DFT. The record gives one that runs downhill from the gas if there is one, and otherwise the lowest, preferring those without side reactions. Each saddle has a negative curvature in DFT, and was followed down on both sides. A lower path, or another reaction altogether, may exist. Any barrier between the gas and the path's start wasn't searched for in DFT. Beside those counts, a second search from 40 new starts, with another learned potential, offered DFT no further path. Paths that begin after some other reaction were refused. That was so for 18 of the first search's tries, so another reaction may come first.", "zero_point_terms": "They are harmonic, from the vibrations of 8 atoms at and around the reacting bonds, with all the others held.", "warnings": "The optimiser's points go through the program's interface for dynamics, which can warn of a trajectory's energy whenever the search jumps to an unrelated structure. A real change of electronic state at a given structure shows against its single point, and is then listed as a doubt."}, "known_errors": ["Where 17 saddles from the same search were set against experiments, mostly for small molecules on silicon and metals, r²SCAN+rVV10's energy from the gas was off by 0.38 eV on average (70% of their mean size), and too low in 16. Against seven measured activation energies of eliminations from silanes, halodisilanes and germanes in the gas, r²SCAN+rVV10 with zero-point terms was off by 0.18 eV on average (8%), and missed our mark on the changes between like reactions (0.28 eV off, or about 100% of their mean size). On those molecules ωB97M-V (7%) and CCSD(T) (5%) met our marks. The highest step of one atom's removal didn't predict the measured activation energies of eight whole etches of Si and SiO₂, and missed our mark. Three of those, all by halogens or their atoms, had a stage for which no path to a stable product was found, and the other five were off by 0.8 eV on average (about 80%).", "In a random 44 steps with a whole barrier, a harder search from another seed moved that by a mean 0.04 eV (3%), and lowered no highest saddle by over 0.05 eV, but in two it found only a barrier 0.3 or 0.5 eV (5 or 48%) higher. Of eight with a partial or stray path, it lowered one by 1.05 eV (75% of those barriers' mean). Of 11 with no barrier, it gave a saddle in one. ", "Energies are electronic ones, extrapolated to no smearing, with no zero-point, thermal or entropy terms and no spin–orbit coupling. They hold for this slab and coverage, and the slab's size wasn't varied for this case.", "A surface that earlier steps prepared may not be in its lowest form. ", "Only this bond was searched, so the etchant may react more easily at another. "], "doubts": ["Some of these results are doubtful; see the notes after them."], "reacting_bonds": {"mechanism_searched": "A search for the cleavage of just this bond found no path from the whole etchant and surface. So this one asked only for one Cl–Cl bond's parting beside it, and the equation tells what followed.", "how_the_search_began": "end on", "bonds_to_break": ["Cl85–Cl86"], "pairs_that_the_search_drew_together": ["Ge41–Cl85"]}, "outcome": "One saddle was found on the path. The path's end is barely a minimum, and would hardly last.", "values": [{"quantity": "barrier", "definition": "The energy of the saddle less that of the adsorbed complex. The path itself starts 0.72 eV above the latter, and no barrier between those two was calculated.", "eV": {"r²SCAN+rVV10": 1.21, "HSE06-D3(BJ)": 1.55, "rev-vdW-DF2": 1.11, "RPBE": 1.87}, "agreement": "The slab's 3 methods with dispersion span 0.44 eV, or 36% of r²SCAN+rVV10's value.", "zero_point_term_to_add_eV": {"r²SCAN+rVV10": -0.02}}, {"quantity": "saddle's energy from the gas", "definition": "The energy of the saddle less that of the reactants apart. It's negative where the saddle lies below the gas's level.", "eV": {"r²SCAN+rVV10": 1.02, "HSE06-D3(BJ)": 1.33, "rev-vdW-DF2": 0.94, "RPBE": 2.0}, "agreement": "The slab's 3 methods with dispersion agree on the sign, and span 0.39 eV, or 38% of r²SCAN+rVV10's value. RPBE, without dispersion, has the same sign as r²SCAN+rVV10.", "zero_point_term_to_add_eV": {"r²SCAN+rVV10": -0.01}}, {"quantity": "reverse barrier", "definition": "The energy of the saddle less that of the path's end.", "eV": {"r²SCAN+rVV10": 0.01, "HSE06-D3(BJ)": 0.05, "rev-vdW-DF2": -0.03, "RPBE": 0.03}, "agreement": "The slab's 3 methods with dispersion lie on both sides of zero, and span 0.08 eV.", "zero_point_term_to_add_eV": {"r²SCAN+rVV10": -0.01}}, {"quantity": "largest rise", "definition": "Each method's own largest rise from one state to a later one, between the reactants and the products, among the states that it calculated. In r²SCAN+rVV10 it's from the adsorbed complex to the saddle.", "eV": {"r²SCAN+rVV10": 1.21, "HSE06-D3(BJ)": 1.55, "rev-vdW-DF2": 1.14, "RPBE": 2.0}, "agreement": "The slab's 3 methods with dispersion span 0.41 eV, or 34% of r²SCAN+rVV10's value.", "zero_point_term_to_add_eV": {"r²SCAN+rVV10": -0.02}}, {"quantity": "adsorption energy", "definition": "The energy of the adsorbed complex less that of the reactants apart. It's negative where the gas binds, before it reacts. Only places near the reacting sites were searched.", "eV": {"r²SCAN+rVV10": -0.2, "HSE06-D3(BJ)": -0.22, "rev-vdW-DF2": -0.18, "RPBE": 0.12}, "agreement": "The slab's 3 methods with dispersion agree on the sign, and span 0.04 eV, or 20% of r²SCAN+rVV10's value. RPBE, without dispersion, has the opposite sign to r²SCAN+rVV10.", "zero_point_term_to_add_eV": {"r²SCAN+rVV10": 0.01}}, {"quantity": "reaction energy", "definition": "The energy of the path's end less that of the reactants apart. It's negative where the step releases energy. The product is the minimum in which this path ends, and may not be the lowest.", "eV": {"r²SCAN+rVV10": 1.0, "HSE06-D3(BJ)": 1.28, "rev-vdW-DF2": 0.96, "RPBE": 1.97}, "agreement": "The slab's 3 methods with dispersion agree on the sign, and span 0.32 eV, or 32% of r²SCAN+rVV10's value. RPBE, without dispersion, has the same sign as r²SCAN+rVV10.", "zero_point_term_to_add_eV": {"r²SCAN+rVV10": 0.0}}], "rate_constants": {"about": "log₁₀ of rates in s⁻¹ over one saddle at one site, by harmonic transition-state theory. Each takes its method's energies, and r²SCAN+rVV10's quantum vibrations of the atoms that the zero-point terms cover, with those under 50 cm⁻¹ raised to that. The spread is that of the methods with dispersion. It isn't the whole error, since tunnelling, other paths, anharmonic motion and the other atoms' entropy are left out. None is given where a barrier is too low for the theory, or from a molecule that the method binds by under 3kT. They haven't been checked against measurements, and aren't rates of growth or etching.", "tables": [{"of": "From the gas over the saddle. It's for a free site and an ideal gas at 1 Torr, and holds while adsorbed molecules mostly desorb again. None is given where they would mostly fill the site.", "rates": [{"celsius": 25, "log10_per_second": {"r²SCAN+rVV10": -15.0, "HSE06-D3(BJ)": -20.3, "rev-vdW-DF2": -13.7, "RPBE": -31.6}, "spread_in_decades": 6.6}, {"celsius": 250, "log10_per_second": {"r²SCAN+rVV10": -7.3, "HSE06-D3(BJ)": -10.3, "rev-vdW-DF2": -6.6, "RPBE": -16.8}, "spread_in_decades": 3.7}, {"celsius": 600, "log10_per_second": {"r²SCAN+rVV10": -3.1, "HSE06-D3(BJ)": -4.9, "rev-vdW-DF2": -2.6, "RPBE": -8.8}, "spread_in_decades": 2.3}]}, {"of": "From the adsorbed complex over the saddle. The molecule can desorb instead, so this doesn't rank gases by how readily they react.", "rates": [{"celsius": 25, "log10_per_second": {"r²SCAN+rVV10": -8.5, "HSE06-D3(BJ)": -14.1, "rev-vdW-DF2": -6.8, "RPBE": null}, "spread_in_decades": 7.3}, {"celsius": 250, "log10_per_second": {"r²SCAN+rVV10": 0.3, "HSE06-D3(BJ)": -2.9, "rev-vdW-DF2": 1.2, "RPBE": null}, "spread_in_decades": 4.1}]}, {"of": "Backwards from the path's end over the saddle.", "rates": [{"celsius": 25, "log10_per_second": {"r²SCAN+rVV10": null, "HSE06-D3(BJ)": 11.4, "rev-vdW-DF2": null, "RPBE": null}}, {"celsius": 250, "log10_per_second": {"r²SCAN+rVV10": null, "HSE06-D3(BJ)": 11.8, "rev-vdW-DF2": null, "RPBE": null}}, {"celsius": 600, "log10_per_second": {"r²SCAN+rVV10": null, "HSE06-D3(BJ)": 12.0, "rev-vdW-DF2": null, "RPBE": null}}]}]}, "states": {"about": "All of these are r²SCAN+rVV10's, unless a key names another method. An atom's number is its place in the cell, and a bonded neighbour is any atom within about 1.3 times the sum of the covalent radii, which at a saddle can be a mere contact. Energies count from the surface before the step, with any arriving gas far away. An imaginary wavenumber is from DFT's curvature along a direction that the optimiser's model gave, so its size is a lower limit. Bader's charges are left out where their basins were doubtful, and on a slab with covalent bonds between like atoms, where their signs can mislead. Löwdin's are on another scale, and are too positive by the electrons that their orbitals miss, as their mean shows. Atoms' moments are Hirshfeld's. A slab's gap and edges are those of the whole thin slab at its k-points, surface states and underside included, so they aren't the material's own. Those points omit Γ, so they can overstate even the slab's gap, and serve only to compare states. Where a molecule has no bound empty level, its LUMO is a state of its box. The dipole is the whole cell's, and is positive where its positive end is on top.", "in_order": [{"state": "the surface before the step", "is": "a minimum", "bonded_neighbours_Å": {"Ge41": "Si50 2.42, Si37 2.46, Si34 2.49, Si49 2.53"}, "loewdin_charges_e": {"Ge41": -0.08, "mean of all atoms": 0.04}, "gap_eV": {"r²SCAN+rVV10": 1.63, "HSE06-D3(BJ)": 2.08}, "band_edges_from_the_vacuum_eV": {"r²SCAN+rVV10": {"highest_filled": -6.35, "lowest_empty": -4.72}, "HSE06-D3(BJ)": {"highest_filled": -6.68, "lowest_empty": -4.59}}, "dipole_e_Å": -0.75}, {"state": "the arriving gas", "is": "a molecule of Cl₂", "lengths_Å": {"Cl85–Cl86": 1.99}, "bonded_neighbours_Å": {"Cl85": "Cl86 1.99", "Cl86": "Cl85 1.99"}, "loewdin_charges_e": {"Cl85": 0.05, "Cl86": 0.05, "mean of all atoms": 0.05}, "homo_lumo_gap_eV": {"r²SCAN+rVV10": 3.47, "HSE06-D3(BJ)": 4.75}}, {"state": "the adsorbed complex", "is": "a minimum off the path, the lowest that was found with the gas whole, which may lie at another site", "energy_eV": -0.2, "lengths_Å": {"Cl85–Cl86": 1.99, "Cl86–Cl74": 3.6, "Cl86–Cl75": 3.62}, "bonded_neighbours_Å": {"Cl74": "Si50 2.07", "Cl75": "Si51 2.06", "Cl85": "Cl86 1.99", "Cl86": "Cl85 1.99"}, "loewdin_charges_e": {"Cl74": -0.19, "Cl75": -0.18, "Cl85": 0.05, "Cl86": 0.05, "mean of all atoms": 0.04}, "gap_eV": {"r²SCAN+rVV10": 1.63, "HSE06-D3(BJ)": 2.08}, "dipole_e_Å": -0.74}, {"state": "the path's start", "is": "a minimum", "energy_eV": 0.52, "lengths_Å": {"Cl85–Cl86": 2.0, "Ge41–Cl85": 4.67}}, {"state": "the saddle", "is": "a saddle", "energy_eV": 1.02, "lengths_Å": {"Cl85–Cl86": 2.59, "Ge41–Cl85": 4.33}, "imaginary_wavenumber_per_cm": 111, "bonded_neighbours_Å": {"Ge41": "Si50 2.42, Si37 2.50, Si34 2.52, Si49 2.59", "Cl85": "Si43 2.34", "Cl86": "none"}, "loewdin_charges_e": {"Ge41": -0.07, "Cl85": -0.14, "Cl86": -0.23, "mean of all atoms": 0.04}, "moments_muB": {"cell": 0.0, "Cl86": 0.57, "Si36": -0.12}, "gap_eV": {"r²SCAN+rVV10": 0.28, "HSE06-D3(BJ)": 0.6}, "dipole_e_Å": -1.05, "other_bonds_since_the_reactants": "Si43–Cl85 formed"}, {"state": "the path's end", "is": "a minimum", "energy_eV": 1.0, "lengths_Å": {"Cl85–Cl86": 2.85, "Ge41–Cl85": 4.15}, "bonded_neighbours_Å": {"Ge41": "Si50 2.42, Si37 2.51, Si34 2.52, Si49 2.59", "Cl85": "Si43 2.24", "Cl86": "none"}, "loewdin_charges_e": {"Ge41": -0.07, "Cl85": -0.17, "Cl86": -0.21, "mean of all atoms": 0.04}, "moments_muB": {"cell": 0.0, "Cl86": 0.72, "Si36": -0.18}, "gap_eV": {"r²SCAN+rVV10": 0.26, "HSE06-D3(BJ)": 0.57}, "dipole_e_Å": -1.04, "other_bonds_since_the_reactants": "Si43–Cl85 formed"}]}, "structures": {"about": "Positions in Å of the reacting groups and the atoms that hold them, with the vacuum along +z. The minima and saddles are r²SCAN+rVV10's. The slab is periodic in its plane, so two bonded atoms may be printed a cell apart.", "the path's start": "Si34 2.78 8.09 12.64; Si37 5.37 5.50 12.41; Ge41 4.23 6.77 14.23; Si43 4.08 12.15 13.79; Si49 3.58 6.21 16.65; Si50 6.34 7.67 15.04; Cl85 5.13 10.79 16.42; Cl86 5.29 10.82 18.42", "the saddle": "Si34 2.78 8.10 12.65; Si37 5.35 5.52 12.43; Ge41 4.21 6.79 14.25; Si43 4.17 12.05 13.95; Si49 3.59 6.25 16.70; Si50 6.30 7.72 15.03; Cl85 4.77 10.79 15.83; Cl86 5.14 10.96 18.38", "the path's end": "Si34 2.78 8.11 12.65; Si37 5.35 5.51 12.44; Ge41 4.21 6.80 14.27; Si43 4.20 11.98 14.03; Si49 3.59 6.27 16.73; Si50 6.31 7.71 15.03; Cl85 4.86 10.64 15.70; Cl86 5.15 10.98 18.52"}, "notes_on_the_results": {"doubts": ["The layer is crowded, with a Cl of the reacting atom 3.07 Å from another atom's, and the energies include that strain or its relief.", "The path's start lies 0.72 eV above the adsorbed complex. No path up to it was converged, so a higher saddle may lie there."]}, "run_times": ["r²SCAN+rVV10 relaxation, with the learned potential PET-MAD choosing the steps, 15 runs (80 to 86 atoms): 26 to 121 s each on 16 vCPUs (AMD EPYC, Intel Xeon).", "r²SCAN+rVV10 single point, with a search for lower electronic states, 21 runs (80 to 86 atoms): 52 to 521 s each on 16 vCPUs (AMD EPYC, Intel Xeon).", "search for the lowest product with the learned potential PET-MAD and D3(BJ), 3 runs (82 to 86 atoms): 159 to 231 s each on 16 vCPUs (AMD EPYC, Intel Xeon).", "r²SCAN+rVV10 relaxation of a molecule in the DFT code, with the learned potential PET-MAD choosing the steps, 3 runs (2 to 5 atoms): 10 to 20 s each on 8 vCPUs (AMD EPYC).", "r²SCAN+rVV10 single point of a molecule in the DFT code, with a search for lower electronic states, 3 runs (2 to 5 atoms): 13 to 38 s each on 8 vCPUs (AMD EPYC).", "relaxations with the learned potential PET-MAD and D3(BJ) (84 atoms): 232 s on 8 vCPUs (AMD EPYC).", "search for the step's paths with the learned potential PET-MAD and D3(BJ), 2 runs (86 atoms): 3,387 to 5,144 s each on 16 vCPUs (AMD EPYC).", "starts for a second search with the learned potential PET-MAD and D3(BJ), 2 runs (86 atoms): 330 to 530 s each on 8 vCPUs (AMD EPYC).", "searches for saddles and their ends with a learned potential, and not DFT, 2 runs (86 atoms): 45 to 459 s each on one shared H100.", "first guesses at the step's saddles with the learned potential PET-MAD and D3(BJ) (86 atoms): 374 s on 16 vCPUs (AMD EPYC).", "relaxations with a learned potential, and not DFT (81 atoms): 25 s on one shared H100.", "checks of the proposed structures with the learned potential PET-MAD and D3(BJ) (86 atoms): 37 s on 8 vCPUs (AMD EPYC).", "rev-vdW-DF2 single point of a molecule in the DFT code, with a search for lower electronic states, 2 runs (2 to 5 atoms): 9 to 12 s each on 8 vCPUs (AMD EPYC).", "RPBE single point of a molecule in the DFT code, with a search for lower electronic states, 2 runs (2 to 5 atoms): 5 to 7 s each on 8 vCPUs (AMD EPYC).", "HSE06-D3(BJ) single point of a molecule in the DFT code, with a search for lower electronic states, 2 runs (2 to 5 atoms): 9 to 13 s each on 8 vCPUs (AMD EPYC).", "ωB97M-V single point of a molecule in the DFT code, with a search for lower electronic states, 2 runs (2 to 5 atoms): 19 to 57 s each on 8 vCPUs (AMD EPYC).", "rev-vdW-DF2 single point, with a search for lower electronic states, 3 runs (81 to 84 atoms): 49 to 76 s each on 16 vCPUs (AMD EPYC, Intel Xeon).", "RPBE single point, with a search for lower electronic states, 3 runs (81 to 84 atoms): 42 to 62 s each on 16 vCPUs (AMD EPYC, Intel Xeon).", "HSE06-D3(BJ) single point, with a search for lower electronic states, 3 runs (81 to 84 atoms): 14 to 15 s each on one H200.", "ωB97M-V single point, with a search for lower electronic states, 2 runs (81 to 84 atoms): 30 to 34 s each on one H200.", "r²SCAN+rVV10 force constants by finite differences in the DFT code, 6 runs (81 to 86 atoms): 441 to 3,174 s each on 16 vCPUs (AMD EPYC 9755, Intel Xeon 6975P-C).", "r²SCAN+rVV10 force constants by finite differences in the DFT code, 2 runs (2 to 5 atoms): 23 to 55 s each on 8 vCPUs (AMD EPYC).", "r²SCAN+rVV10 search for saddles and their ends in the DFT code, with the learned potential PET-MAD choosing the steps, 2 runs (86 atoms): 2,560 to 4,143 s each on 16 vCPUs (AMD EPYC).", "rev-vdW-DF2 single points on 3 structures in the DFT code, with a search for lower electronic states (86 atoms): 238 s on 16 vCPUs (AMD EPYC).", "RPBE single points on 3 structures in the DFT code, with a search for lower electronic states (86 atoms): 414 s on 16 vCPUs (Intel Xeon).", "HSE06-D3(BJ) single points on 3 structures in the DFT code, with a search for lower electronic states (86 atoms): 2,145 s on 16 vCPUs (Intel Xeon).", "search for open lines to the bond with the learned potential PET-MAD and D3(BJ) (86 atoms): 449 s on 16 vCPUs (AMD EPYC)."]}